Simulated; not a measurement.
{"material": "amorphous SiO₂/largely crystalline HfO₂ with an oxide layer of 50% Ba and 50% Ca", "family": "dipole layers between amorphous silica and largely crystalline hafnia", "design": {"dopant": "Ca", "codopant": "Ba", "share": 50}, "added_cations_1e14_per_cm2": {"Ba": 3.63, "Ca": 3.63}, "method": "Learned potentials made this structure. NEP89 quenched the two films, and PET-MAD relaxed them, and then, with every mass set to 25 u, melted the middle of the stack at 5000 K, held it at 3200 K for 4.5 ps, cooled it to 1400 K in 9 ps and then to 100 K, and relaxed it. r²SCAN in our DFT code at 500 eV (PAW, Γ point, dipole correction) then relaxed it for up to 12 steps, towards 0.12 eV/Å. Atoms tagged 0 stayed where the potentials put them, and those tagged 2 moved as one body. The undoped stacks' and crystalline oxides' values were calculated beforehand in our DFT code, with the same PAW files. A threshold shift is the vacuum step of a blank, which is the same stack with a layer of HfO₂, less this stack's.", "check_against_measurements": {"summary": "This method missed its check against measured shifts twice. At first, against the stack with no layer, only three of La, Al, Y, Mg and Sc had the right sign, where four were asked. The blank was brought in after that, and Ti, Ta, Sr and three lanthanides were tried, the last with Y standing in for them in the melt. Differences between layers were then 0.32 V off (root mean square), where 0.25 was allowed and predicting no change gives 0.44. Against the blank, ten of the 11 shifts were too negative, and two of the three measured as positive weren't reproduced. The most negative shift was about twice the largest reported for it, and for the four new elements with negative measured shifts, differences were no better than predicting none. So the check supports a large change's direction, and not its size. Most measured doses are unknown, and two values are inferred from abstracts. The other elements, and the gap, thickness and energy, are unchecked.", "properties": {"threshold shift": {"bar": "missed, with differences between layers 0.32 V off, where 0.25 was allowed and predicting no change gives 0.44, and two of three measured positive shifts not reproduced", "least_change_taken_as_resolved": "0.75 V"}}}, "limits": "There is no silicon channel, gate metal or fixed charge, and the layer was put at the interface by hand. The potentials have no explicit long-range electrostatics. PET-MAD's energies favour large dipoles more than r²SCAN's do, so it probably exaggerates differences between layers. The slab's free faces can set its gap. The melt's height is fixed by an assumed volume for each oxide, which the added thickness mostly repeats.", "zero_of_the_shifts": "The blank only adds HfO₂ to HfO₂, which should shift nothing, yet its vacuum step lies 0.26 ± 0.05 V from that of the stack with no layer, for an unknown cause. So the zero of these shifts is unsure by about that much, and those from the blank were mostly more negative than the measured ones.", "cells": 128, "threshold_shift_V": {"mean": -1.093, "standard_error": 0.077}, "added_thickness_angstrom": {"mean": 2.566, "standard_error": 0.024}, "slab_gap_r2SCAN_plus_HSE06_opening_eV": {"mean": 4.837, "standard_error": 0.04}, "energy_per_cation_from_crystalline_oxide_eV": {"mean": -1.103, "standard_error": 0.029}, "single_cells_shifts_V": [-0.38, 0.0, -1.29, -0.74, -1.23, 0.47, -0.4, -1.6, -0.79, -0.94, -0.87, -0.29, -0.56, -1.28, -1.54, -0.76, -1.92, -1.87, -1.33, -0.62, -0.85, -1.76, 0.95, -0.92, -0.85, -1.0, -1.12, -1.18, -1.75, -2.04, -0.89, -1.85, -0.77, -0.97, -0.54, -1.15, -1.35, -0.82, 0.75, -1.87, -2.64, -1.48, -2.06, -2.19, -1.24, -1.33, -0.79, -0.13, 1.04, -0.38, -1.02, -0.92, -0.14, -0.91, -1.01, -2.09, -0.35, -0.74, -2.32, -2.7, -0.3, -1.9, 0.3, -1.06, -1.5, -2.18, -0.8, 0.77, -1.71, -1.53, -1.79, -0.84, -1.85, -1.76, -1.8, -0.76, -0.85, -1.33, -2.93, -0.34, -1.67, 0.07, -1.89, -2.51, -0.89, -2.31, -1.71, -1.53, -1.73, -1.82, -1.25, -0.8, 1.2, 0.34, -0.8, -0.11, -4.01, -1.69, -0.85, -1.78, -1.15, -0.56, -0.44, -0.63, 0.42, -1.91, -1.49, -0.82, -1.97, -1.19, -1.97, -1.52, -1.19, -1.49, -1.28, -1.29, -2.53, -1.11, -2.23, -0.19, -0.74, 0.64, 1.06, -1.56, -1.22, -0.69, 0.09, -1.66], "report": "Means over 128 cells, each ± its standard error. Learned potentials melted, quenched and relaxed them, and r²SCAN relaxed their middles further.\nThreshold shift from the blank: −1.09 ± 0.08 V. Single cells scatter by 0.87 V, with quartiles of −1.71, −1.13 and −0.72 V.\nThat is a dipole of −0.40 ± 0.03 D for each added cation, counted positive where the hafnia's side is positive.\nFrom the stack with no layer, the shift would be −0.83 ± 0.08 V. The check against measurements didn't settle which zero is better.\nFormal ionic charges on the same atoms, with no electronic screening, would give −0.86 ± 0.31 V from the blank.\nIn 4 of the cells, HSE06 at fixed atoms moves the shift by −0.00 ± 0.01 V. That isn't included.\nNo measured shift was compared for Ba.\nNo measured shift was compared for Ca.\nBa: effective coordination number 5.4, with Ba–O bonds of 2.70 Å. Of its oxygens, 60% also bind Si and 49% Hf. Its depths have a standard deviation of 1.9 Å.\nCa: effective coordination number 4.8, with Ca–O bonds of 2.33 Å. Of its oxygens, 51% also bind Si and 56% Hf. Its depths have a standard deviation of 2.2 Å.\nAgainst the stack with no layer, Si–O–Si bridges change by −1.5 ± 0.2 a cell, and oxygens on just one Si by +3.2 ± 0.4. Against the blank, whose HfO₂ itself opens about two bridges, they change by +0.5 ± 0.2 and −0.9 ± 0.4.\nThickness added to the stack with no layer: +2.57 ± 0.02 Å. The melt was held 2.60 Å taller, by an assumed 35.9 Å³ for each added cation with its oxygen, so this thickness mostly repeats an input.\nGap of the whole slab: 4.84 ± 0.04 eV, against 5.09 in the blank. It is r²SCAN's mean of 3.78 eV, plus the 1.05 eV that HSE06 adds in 4 of the cells.\nIn r²SCAN the highest filled state lies 94% on O, with 26% in the two unmelted outer layers. In r²SCAN the lowest empty state lies 56% on O, 23% on Hf, 12% on Si, with 52% in the two unmelted outer layers. A state's shares are as our DFT code divides it among the atoms, and another division would give other shares.\nEnergy to take in a cation from BaO (space group 225, relaxed in r²SCAN in VASP) and CaO (space group 225, relaxed in r²SCAN in VASP): −1.10 ± 0.03 eV. It includes what the fast quench leaves in the glass.\nr²SCAN's root mean square force on the melted atoms was 0.26 eV/Å before it relaxed them. The largest force left in a cell has a median of 0.10 eV/Å, and is at most 1.90.", "run_times": ["melt and quench of 2 cells with the learned potential PET-MAD, 64 runs (160 atoms): 1,966 to 6,242 s each on 4 vCPUs (AMD EPYC, Intel Xeon).", "r²SCAN relaxation in our DFT code, 128 runs (160 atoms): 118 to 1,112 s each on 16 vCPUs (AMD EPYC, Intel Xeon).", "HSE06 single point in our DFT code, 4 runs (160 atoms): 519 to 1,405 s each on 16 vCPUs (AMD EPYC, Intel Xeon)."]}